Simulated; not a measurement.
{"formula": "MgHgSi2As4", "space_group": "I-4", "property": "surface energy and band edges", "of": {"face": "(1 1 0)", "terminations": ["As, with HgSi at 0.14 Å beneath it as cut", "As, with MgSi at 0.18 Å beneath it as cut"]}, "method": {"name": "r²SCAN on a slab, with HSE06 for the band edges that are marked so", "program": "dft", "known_error": "In our tests on ten faces, ionisation energies were on average 0.4 eV off in HSE06 and 0.8 in r²SCAN, and up to 1.1 and 1.7 too low (MgO), and seven faces' affinities 0.3 and 0.4 eV off on average, and up to 0.9 and 1.2; the surface energy is untested."}, "notes": ["The band edges are the crystal's own, and leave out the face's states in the gap, which either side may hold.", "The cut breaks 4.4 Si–As (2.36 Å), 2.2 Hg–As (2.66 Å) and 2.2 Mg–As (2.60 Å) bonds per nm², for the two new faces together.", "The slab's two sides differ, so its energy and stress are their means, and any pair of numbers is in the order of the terminations.", "The slab is bare and stoichiometric. A learned potential (PET-OMat) chose its cut and starting positions, from which r²SCAN relaxed it, with its middle held. A reconstruction may have been missed.", "The values leave out spin–orbit coupling."], "caution": "The crystal's structure or ground state is in some doubt; see the notes after the results.", "structure": {"cell": {"a": 5.901, "c": 10.878}, "sites": [["Mg", "2a", 0, 0, 0], ["Hg", "2c", 0, 0.5, 0.25], ["Si", "2b", 0, 0, 0.5], ["Si", "2d", 0, 0.5, 0.75], ["As", "8g", 0.2115, 0.2543, 0.6225]], "relaxed_in": "r²SCAN", "starting_structure": "a calculated one from the Open Quantum Materials Database", "slab": {"atoms": 40, "thickness_A": 20.9, "surface_cell": {"a": 6.86, "b": 6.86, "gamma": 105.0}}}, "values": {"mean_surface_energy_J_per_m2": 0.62, "ionisation_energy_eV": [5.39, 5.13], "electron_affinity_eV": [4.25, 3.99], "ionisation_energy_hse06_eV": [5.55, 5.31], "electron_affinity_hse06_eV": [4.07, 3.83], "empty_surface_states_below_conduction_bottom_eV": 0.29, "mean_tensile_surface_stress_averaged_over_directions_N_per_m": 0.9, "outer_atoms_move_out_from_slab_middle_A": [{"As": 0.35}, {"As": 0.38}]}, "ground_state": {"method": "r²SCAN", "program": "dft", "energy_above_hull_meV_per_atom": 17, "magnetic_order": "none"}, "notes_on_the_results": {"notes": ["The remaining notes are on the crystal's structure and ground state.", "Without spin–orbit coupling, a narrow gap in r²SCAN of a compound of Sb, Te, Hg or Tl can be too wide as well as too narrow."]}, "run_times": {"this_property": ["The learned potential PET-OMat, first guess at the structure, which DFT may not use (8 atoms): 12 s on 4 vCPUs (AMD EPYC).", "The learned potential PET-OMat, screening and relaxations of candidate slabs, 3 runs (at most 128 atoms): from 80 s (1 face) to 7.4 min (14 faces) on 16 vCPUs, summing to 11 min.", "r²SCAN single point, 25 runs: from 16 s (40 atoms, 9 k-points, cell with vacuum) to 3.4 min (64 atoms, 48 k-points, cell with vacuum) on 16 vCPUs (AMD EPYC), summing to 27 min.", "r²SCAN single point, 7 runs: from 12 s (8 atoms, 60 k-points) to 36 s (24 atoms, 9 k-points, cell with vacuum) on 4 vCPUs, summing to 2.4 min.", "r²SCAN relaxation in a fixed cell (24 atoms, 9 k-points, cell with vacuum, 6 steps): 2.3 min on 4 vCPUs (Intel Xeon Platinum 8375C).", "r²SCAN relaxation in a fixed cell, 8 runs (cell with vacuum): from 43 s (48 atoms, 4 k-points, 10 steps) to 5.3 min (64 atoms, 24 k-points, 12 steps) on 16 vCPUs (AMD EPYC), summing to 16 min.", "r²SCAN single point with band energies, 3 runs (cell with vacuum): from 48 s (40 atoms, 9 k-points, bands at 20 k-points) to 3.3 min (64 atoms, 15 k-points, bands at 22 k-points) on 16 vCPUs (AMD EPYC), summing to 6.0 min.", "r²SCAN single point with band energies, 2 runs (8 atoms, bands at 1 k-point): 8 s (4×4×4 k-mesh) and 10 s (75 k-points) on 4 vCPUs (AMD EPYC).", "HSE06 single point with band energies (8 atoms, 75 k-points, bands at 3 k-points): 25 s on 16 vCPUs (AMD EPYC).", "HSE06 single point, 4 runs (cell with vacuum): from 30 s (24 atoms, 4 k-points) to 3.3 min (48 atoms, 6 k-points) on 16 vCPUs (AMD EPYC), summing to 8.1 min.", "Together these used 18 vCPU-hours.", "These runs were for 6 cuts of its faces together."]}}